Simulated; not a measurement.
{"step": "Rh(C2H4)(acac)* → Rh(acac)* + C2H4*", "abbreviations": {"acac": "acetylacetonate, C5H7O2"}, "face": "Rh(111)", "about": "Part of a network of reactions for the thermal atomic layer deposition of Rh on itself. The slab was cut from the crystal at rev-vdW-DF2's lattice (a = 3.811 Å), and is 6.6 Å thick, with its lowest 50% of atoms held. In rev-vdW-DF2's tests of this slab with Cl, CO and an adatom, a finer k-mesh than the energies' moved an energy of adsorption by up to 0.01 eV (0.6%), a wider cell (where the site was the same) by 0.04 eV (2.1%), and more held layers by 0.06 eV (3.0%), where the percentages are of those energies' mean size. The clean slab has no moment in rev-vdW-DF2, but r²SCAN+rVV10 has a magnetic state that is 3 meV an atom lower, which isn't used.", "method": "Plane-wave PAW DFT in our DFT code. rev-vdW-DF2 made the structures and vibrations, from starts that learned potentials proposed, and r²SCAN+rVV10, optB88-vdW and RPBE are single points on those structures. optB88-vdW is close kin to rev-vdW-DF2, so their agreement shows little, and RPBE has no dispersion, so it binds large fragments too weakly. A star marks what is adsorbed. Each fragment is alone in its cell on a clean face, where a film that grows is crowded and rough. Energies are electronic, with no zero-point energy unless they say so. The slab is Rh100, with its lowest 50 atoms held, in a cell of 1.57 nm² by 25 Å, with a dipole correction. Its k-mesh is 2×2 shifted for structures and 3×3 for energies, which are extrapolated from a Gaussian smearing of 0.2 eV. Each energy had a search for lower electronic states. rev-vdW-DF2's also tested for a magnet, and the other methods have spin only where it found one. Wavenumbers are with the slab held still, so by the reduced mass the stretch of a bond to one of its atoms is too low, by up to about half where that atom is much the lighter. Reactants and products are each at their lowest found, and apart, from runs that aren't among those timed here. Atoms count as bonded within 1.22 times the sum of their covalent radii plus 0.1 Å, and hollows of different stacking aren't told apart.", "search": "The learned potential PET-MAD began 32 scans, and refined the lowest, which it also tried at 24 other places. Another learned potential climbed from 32 copies of the lowest tops. DFT tried 3 of the lowest paths, and a lower one may exist. Moves between sites and conformers are taken to be faster than the step. One calculator jumped between all these structures, which is the likely cause of any warning on its trajectory's energy.", "known_errors": ["Against 15 barriers of small molecules on Ru, Rh, Ir and NiAl, derived from measurements (three are those of functionals that match molecular beams, one of them RPBE), the mean absolute error was 0.41 eV (46% of the mean size) in rev-vdW-DF2, 0.50 (55%) in r²SCAN+rVV10, 0.35 (39%) in optB88-vdW and 0.16 (18%) in RPBE. On average rev-vdW-DF2 put the 7 from the gas 0.56 eV (77%) too low, the 5 splittings on the surface 0.29 eV (31%) too low and the 3 recombinations 0.28 eV (22%) too high. In rev-vdW-DF2, 29 differences between them of over 0.2 eV (0.87 on average) were 58% off, and 86% had the right sign. So rev-vdW-DF2 missed our pass mark (0.2 eV and 25%, with differences under 50% off and 85% right in sign). RPBE met it. Trends between faces are barely tested. No measured case had a halogen, a precursor or a large ligand, or was on Mo or a silicide.", "In all 26 whole reactions that were checked against tabulated enthalpies (of metal halides, carbonyls and RuO₄), all four methods put the way from the gaseous precursor to the film too far uphill, by a mean 1.6 to 1.9 eV a molecule (47% to 57% of the mean size). Their spread doesn't show this error, and how it's shared among the steps is unknown.", "A random 162 steps were searched again on PET-MAD alone, about three times as hard and from another seed. In rev-vdW-DF2 its top was over 0.1 eV lower (about 14% of a typical barrier) in 24, and that much higher in 11. Only 10 of the lower ones were converged saddles that lead to the products, and those were at most 0.5 eV lower.", "As a test of the program alone, VASP made r²SCAN+rVV10 single points on the same structures for 1099 steps of smaller fragments without spin. Its barriers differed from our DFT code's by a mean 0.004 eV (0.6% of their mean size), and by at most 0.03."], "outcome": "The top is a saddle that was converged on DFT's forces, with a negative curvature along its mode. DFT relaxations from its two sides gave the structures before and after it. Those could stop at 0.05 eV/Å, so either may be a shelf and no true minimum.", "top_above_the_reactants_eV": {"rev-vdW-DF2": 0.27, "r²SCAN+rVV10": 0.3, "optB88-vdW": 0.24, "RPBE": 0.13, "range": "0.17 eV, 72% of their mean size (0.06 eV without RPBE)"}, "reaction_energy_eV": {"rev-vdW-DF2": 0.23, "r²SCAN+rVV10": 0.32, "optB88-vdW": 0.16, "RPBE": -0.1, "range": "0.42 eV, 207% of their mean size (0.16 eV without RPBE)", "signs": "differ, but only by RPBE's"}, "rates": {"about": "By transition-state theory, at kT/h over the highest in free energy of the top and the two sides, with no tunnelling, diffusion or count of equivalent paths. Where two fragments meet, a constant is per site, and is to be multiplied by both coverages. The adsorbate's atoms vibrate harmonically on a rigid slab, with imaginary modes and those under 50 cm⁻¹ raised to that, which understates the entropy of what is loosely bound.", "°C": [200, 300, 400], "forward": {"rev-vdW-DF2_zero_point_change_to_the_top_eV": -0.03, "rev-vdW-DF2_prefactor_over_the_top_at_300_°C_per_s": "1.7e+13", "log10_rate_constant_per_s": {"rev-vdW-DF2": [10.7, 11.1, 11.5], "r²SCAN+rVV10": [10.3, 10.9, 11.3], "optB88-vdW": [10.9, 11.4, 11.7], "RPBE": [12.1, 12.3, 12.5], "range": [1.8, 1.4, 1.2], "range_without_RPBE": [0.6, 0.5, 0.4]}}, "backward": {"rev-vdW-DF2_zero_point_change_to_the_top_eV": -0.06, "rev-vdW-DF2_prefactor_over_the_top_at_300_°C_per_s": "6.1e+11", "log10_rate_constant_per_s": {"rev-vdW-DF2": [12.1, 12.0, 12.0], "r²SCAN+rVV10": [12.6, 12.5, 12.4], "optB88-vdW": [11.6, 11.7, 11.7], "RPBE": [10.0, 10.3, 10.5], "range": [2.6, 2.2, 1.9], "range_without_RPBE": [1.0, 0.8, 0.7]}}}, "in_rev-vdW-DF2": {"apart": {"Rh(C2H4)(acac)*": "Rh to 3 Rh; C to 1 Rh (×3); O to 1 Rh", "Rh(acac)*": "Rh to 3 Rh; C to 1 Rh", "C2H4*": "C to 1 Rh (×2)"}, "along_the_path": {"before": {"eV_against_the_top_on_the_structures_mesh": -0.24, "parting_Rh1–C5_Å": 2.07, "bonded": "Rh to 3 Rh; C to 1 Rh (×2); O to 1 Rh"}, "top": {"eV_against_the_top_on_the_structures_mesh": 0.0, "parting_Rh1–C5_Å": 2.89, "bonded": "Rh to 4 Rh; C to 3 Rh; C to 1 Rh (×2)"}, "after": {"eV_against_the_top_on_the_structures_mesh": 0.0, "parting_Rh1–C5_Å": 3.04, "bonded": "Rh to 4 Rh; C to 2 Rh; C to 1 Rh (×2)"}}, "at_the_top": {"bonds_to_the_slab_Å": {"Rh1–Rh(s)": [2.42, 2.5, 2.88, 2.96], "C2–Rh(s)": [2.31, 2.31, 2.47], "C5–Rh(s)": [2.12], "C14–Rh(s)": [2.25]}, "own_bonds_Å": {"C2–C5": 1.46, "C8–C12": 1.5, "Rh1–O13": 2.05, "C12–O13": 1.27, "C12–C14": 1.45, "C14–C16": 1.47, "C16–C17": 1.5, "Rh1–O21": 2.14, "C16–O21": 1.26}, "bader_charge_e": -0.08, "bader_charges_e": {"Rh1": 0.47, "C2": -0.22, "C5": -0.11, "C8": 0.01, "C12": 0.77, "O13": -1.05, "C14": -0.12, "C16": 0.82, "C17": 0.0, "O21": -1.08}, "work_function_eV": {"clean": 5.42, "with_it": 4.45}, "d_band_centre_of_the_bonded_atoms_when_clean_eV": -1.77, "largest_move_of_a_slab_atom_Å": 0.31, "wavenumbers_cm-1": "21 45 54 79 87 101 105 133 135 157 161 179 215 219 233 242 269 274 383 419 426 471 493 555 594 655 725 812 893 896 905 912 973 980 985 989 998 1066 1148 1163 1203 1283 1329 1334 1351 1393 1400 1410 1414 1418 1447 1500 2697 2745 2923 2926 2971 2982 2993 3021 3040 3041 3053", "structure_Å": "Rh1 0.00 0.00 1.97; C2 -3.60 -2.24 1.86; H3 -3.66 -3.33 2.12; H4 -4.59 -1.78 2.11; C5 -2.43 -1.53 2.34; H6 -2.62 -0.56 2.82; H7 -1.67 -2.14 2.84; C8 2.93 2.88 3.30; H9 3.13 3.85 2.82; H10 3.78 2.20 3.14; H11 2.82 3.05 4.38; C12 1.66 2.27 2.78; O13 1.61 0.99 2.77; C14 0.54 3.13 2.45; H15 0.73 4.19 2.68; C16 -0.78 2.68 2.90; C17 -1.76 3.72 3.37; H18 -2.79 3.38 3.22; H19 -1.61 4.68 2.86; H20 -1.61 3.88 4.45; O21 -1.11 1.47 3.05; Rh(s) 2.01 0.96 0.01; Rh(s) -1.95 -1.29 0.29; Rh(s) 0.72 -1.41 0.03; Rh(s) -0.72 1.06 -0.08; Rh(s) -3.38 -3.69 0.06; Rh(s) -4.74 -1.36 0.05; Rh(s) 0.65 3.31 0.21"}}, "notes": ["Whatever has over nine atoms other than H is in a wider cell than the rest. Each energy is taken against its own cell's clean slab."], "doubts": ["Some of these results are doubtful; see the notes after them."], "notes_on_the_results": {"doubts": ["On a rigid slab the saddle has no imaginary mode, so its lowest one is left out of the rates."]}, "run_times": ["a search for a fragment's poses with the learned potential PET-MAD (121 atoms): 1,109 s on 16 vCPUs (AMD EPYC).", "a search for a step's saddles with the learned potential PET-MAD (121 atoms): 3,020 s on 16 vCPUs (AMD EPYC).", "rev-vdW-DF2 search for a saddle and its ends in our DFT code, with the learned potential PET-MAD choosing the steps, 2 runs (121 atoms): 1,210 to 2,633 s each on 16 vCPUs (AMD EPYC).", "rev-vdW-DF2 relaxation of a slab in our DFT code (100 atoms): 59 s on 16 vCPUs (AMD EPYC).", "rev-vdW-DF2 single point on a slab in our DFT code, with a search for lower electronic states, 3 runs (100 to 121 atoms): 37 to 1,401 s each on 16 vCPUs (AMD EPYC).", "r²SCAN+rVV10 single point on a slab in our DFT code, with a search for lower electronic states, 2 runs (100 to 121 atoms): 352 to 536 s each on 16 vCPUs (AMD EPYC).", "optB88-vdW single point on a slab in our DFT code, with a search for lower electronic states, 2 runs (100 to 121 atoms): 75 to 188 s each on 16 vCPUs (AMD EPYC).", "RPBE single point on a slab in our DFT code, with a search for lower electronic states, 2 runs (100 to 121 atoms): 57 to 144 s each on 16 vCPUs (AMD EPYC).", "searches for saddles and their ends with a learned potential, and not DFT (121 atoms): 39 s on one shared H100.", "rev-vdW-DF2 force constants of an adsorbate by finite differences in our DFT code, 4 runs (121 atoms): 1,364 to 1,740 s each on 16 vCPUs (AMD EPYC)."]}